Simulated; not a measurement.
{"formula": "Ba6Te3SeI2", "space_group": "C2/m", "property": "plasma frequency and Fermi velocity", "method": {"name": "r²SCAN+rVV10", "program": "The DFT code and BoltzTraP2 26.3.1", "known_error": "In our tests on 28 metals, its plasma frequencies missed the measured ones by 13% in the median and were mostly too high, most of all in the magnets Fe and FeSn, at 1.7 and 2.6 times the measured."}, "notes": ["BoltzTraP2 interpolated the bands from 366 irreducible k-points. The sums over the Fermi surface are at 300 K, without spin–orbit coupling. The plasma frequency is Drude's, unscreened. All electrons are taken to have one mean free path λ, which isn't calculated. Correlations that make electrons heavier are left out."], "values": {"plasma_frequency_eV": 3.02, "rms_fermi_velocity_1e5_m_per_s": 6.47, "resistivity_times_mean_free_path_1e-16_ohm_m2": 35.9, "lowest_plasma_frequency_eV": 2.78, "highest_plasma_frequency_eV": 3.15, "resistivity_times_mean_free_path_along_best_axis_1e-16_ohm_m2": 33.4, "resistivity_times_mean_free_path_along_worst_axis_1e-16_ohm_m2": 40.8}, "structure": {"cell": {"a": 8.52, "b": 14.724, "c": 8.375, "beta": 109.72}, "sites": [["Ba", "4i", 0.2715, 0, 0.7568], ["Ba", "8j", 0.2413, 0.3425, 0.7522], ["Te", "2a", 0, 0, 0], ["Te", "4g", 0, 0.3265, 0], ["Se", "2d", 0, 0.5, 0.5], ["I", "4h", 0, 0.1653, 0.5]], "relaxed_in": "r²SCAN+rVV10", "starting_structure": "a calculated one from the Alexandria database"}, "ground_state": {"method": "r²SCAN+rVV10", "program": "dft", "energy_above_hull_meV_per_atom": 11, "magnetic_order": "none"}, "notes_on_the_results": {"notes": ["The plasma frequency is 3.15 eV along b, 3.10 at 14° from [10−1] and 2.78 at 15° from [101], with a root mean square of 3.02. On their own k-mesh, these sums have 0.34 states per eV and atom at the Fermi level.", "The resistivity times λ is 33.4 × 10⁻¹⁶ Ω m² along b, 34.3 at 14° from [10−1] and 40.8 at 15° from [101], with a harmonic mean of 35.9."]}, "run_times": {"this_property": ["r²SCAN+rVV10 single point with band energies, 5 runs (12 atoms, 96 k-points): from 10 s (bands at 55 k-points) to 74 s (bands at 366 k-points) on 16 vCPUs, summing to 3.9 min.", "BoltzTraP2, band interpolation and Boltzmann transport, 3 runs (12 atoms): from 3 s (5 bands, 55 irreducible k-points) to 4 s (6 bands, 150 irreducible k-points) on 4 vCPUs (AMD EPYC), summing to 10 s.", "Together these used 63 vCPU-minutes."]}}